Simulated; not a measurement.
{"formula": "Sr2V2O7", "space_group": "P-1", "property": "phonon spectrum", "method": {"name": "harmonic phonons by finite displacements in r²SCAN", "program": "The DFT code for the forces and phonopy 4.13 for the interpolation, with our own scripts for the force constants and sums", "known_error": "In our tests of r²SCAN on insulators without moments, the highest optical frequency at Γ, without any longitudinal shift, was typically 1.3% from the measured one (91 crystals) and the entropy at 298 K 1.2% (62), with nine in ten within about 6 and 4%, but one soft polar mode was 30% too low."}, "notes": ["The force constants are from frozen waves at 8 distinct wavevectors, on a superlattice that is at least 14 Å across.", "The LO–TO splitting is from Born charges and ε∞ found by perturbation theory with r²SCAN.", "The optical frequencies at Γ are without the shift of the longitudinal modes.", "The sums over the modes are given whether or not the crystal survives to each temperature, and leave out anharmonicity and thermal expansion.", "An instability between the calculated wavevectors could be missed, as could a weak one to a uniform strain.", "The Debye temperature is that of a Debye spectrum with the same mean frequency, and can lie far from the usual one, which rests on the sound waves.", "The dispersion's lines are in the reciprocal axes of the conventional cell, and run from Γ up to the wave that doubles the primitive cell. A point with * is interpolated, which is least sure for the lowest branches, and can make a real mode imaginary. At ζ = 0 the longitudinal modes have their shift for that direction. Only the lowest and the highest modes are listed, and … stands for the rest.", "Wavevectors q are in the reciprocal axes of the conventional cell.", "The remaining notes are on the crystal's structure and ground state.", "In our tests on thirteen oxides of pentavalent V, the gap in r²SCAN was from 13% narrower than the measured one to 30% wider, and more often wider."], "values": {"has_imaginary_modes": false, "highest_frequency_cm-1": 970, "optical_frequencies_at_gamma_cm-1": [46, 48, 50, 60, 62, 67, 70, 71, 76, 84, 86, 90, 93, 95, 97, 104, 107, 110, 114, 117, 122, 124, 125, 130, 135, 135, 136, 138, 138, 139, 144, 147, 149, 152, 155, 160, 163, 167, 168, 172, 176, 176, 180, 183, 185, 192, 194, 199, 200, 201, 204, 205, 207, 212, 213, 218, 224, 232, 239, 253, 255, 256, 260, 270, 270, 274, 276, 278, 288, 324, 325, 342, 345, 349, 350, 356, 356, 362, 368, 371, 375, 378, 378, 381, 386, 390, 390, 391, 398, 400, 403, 405, 406, 414, 415, 419, 423, 594, 598, 599, 600, 725, 729, 741, 765, 819, 828, 832, 839, 845, 851, 862, 864, 868, 868, 882, 888, 896, 898, 904, 905, 909, 911, 913, 924, 926, 932, 937, 948], "highest_longitudinal_frequency_at_gamma_cm-1": 970, "frequencies_at_zone_boundary_cm-1": {"q = (0, 0, 1/2)": [27, 30, 31, 33, 50, 54, 66, 66, 68, 72, 76, 77, 77, 78, 83, 89, 95, 100, 106, 106, 106, 112, 117, 120, 122, 124, 129, 131, 135, 138, 140, 142, 145, 147, 148, 150, 155, 155, 160, 163, 166, 170, 174, 174, 182, 183, 183, 188, 193, 197, 199, 202, 204, 204, 207, 210, 212, 216, 220, 221, 236, 239, 254, 256, 260, 264, 267, 270, 274, 274, 281, 286, 323, 326, 342, 344, 350, 352, 354, 357, 365, 369, 371, 375, 378, 378, 384, 385, 390, 393, 394, 399, 402, 402, 409, 409, 410, 416, 422, 422, 595, 596, 599, 601, 725, 741, 760, 769, 828, 830, 840, 843, 845, 855, 862, 867, 867, 869, 884, 891, 900, 902, 905, 908, 911, 913, 918, 926, 932, 934, 951, 952], "q = (1/2, 0, 0)": [35, 41, 51, 58, 64, 66, 70, 76, 77, 82, 87, 87, 92, 93, 97, 100, 102, 106, 106, 110, 117, 118, 122, 124, 125, 128, 129, 130, 136, 137, 143, 145, 145, 147, 147, 148, 149, 154, 155, 155, 162, 165, 168, 172, 174, 180, 183, 184, 188, 192, 194, 197, 198, 204, 204, 207, 210, 219, 221, 226, 232, 241, 253, 256, 258, 260, 267, 271, 277, 279, 284, 287, 331, 331, 343, 344, 346, 355, 355, 359, 364, 365, 369, 370, 375, 378, 382, 386, 388, 391, 393, 395, 399, 403, 405, 408, 408, 414, 418, 425, 590, 598, 599, 603, 728, 736, 749, 757, 829, 831, 833, 836, 852, 855, 860, 865, 873, 877, 886, 890, 893, 899, 901, 910, 911, 919, 921, 927, 930, 942, 949, 959], "q = (0, 1/2, 0)": [38, 46, 49, 55, 61, 68, 70, 72, 78, 82, 84, 88, 89, 90, 91, 96, 104, 105, 107, 110, 113, 114, 115, 118, 120, 121, 124, 128, 129, 131, 134, 139, 145, 147, 147, 151, 154, 155, 158, 163, 168, 172, 174, 177, 180, 180, 185, 187, 190, 192, 195, 198, 198, 203, 207, 208, 212, 214, 218, 227, 233, 237, 249, 256, 260, 261, 268, 272, 278, 278, 282, 287, 327, 328, 342, 345, 351, 354, 357, 358, 366, 367, 374, 375, 375, 376, 382, 383, 385, 388, 395, 396, 400, 403, 404, 408, 410, 412, 419, 423, 591, 597, 599, 604, 727, 729, 751, 768, 823, 827, 841, 842, 848, 850, 864, 864, 875, 879, 882, 884, 895, 900, 904, 907, 910, 913, 914, 921, 931, 935, 962, 962], "q = (1/2, 0, 1/2)": [43, 47, 52, 59, 63, 67, 69, 73, 78, 85, 85, 88, 92, 92, 98, 98, 102, 103, 108, 108, 115, 117, 120, 124, 125, 127, 132, 134, 136, 136, 138, 144, 144, 146, 148, 149, 151, 153, 155, 159, 160, 162, 170, 172, 174, 180, 182, 188, 188, 192, 194, 197, 200, 203, 207, 209, 214, 217, 219, 226, 234, 240, 250, 257, 259, 261, 269, 270, 277, 277, 282, 285, 332, 334, 340, 343, 348, 351, 359, 361, 366, 366, 368, 368, 374, 378, 384, 386, 386, 391, 392, 395, 398, 401, 406, 407, 410, 414, 419, 425, 590, 598, 599, 604, 729, 742, 750, 751, 826, 831, 833, 842, 846, 858, 858, 862, 873, 882, 886, 887, 896, 902, 906, 908, 911, 913, 921, 927, 927, 945, 948, 959], "q = (0, 1/2, 1/2)": [46, 51, 54, 59, 60, 62, 69, 71, 78, 81, 82, 82, 86, 90, 92, 98, 98, 101, 104, 107, 110, 112, 117, 119, 121, 128, 129, 130, 134, 137, 138, 141, 142, 145, 148, 149, 149, 157, 158, 163, 167, 169, 175, 176, 178, 180, 183, 185, 191, 192, 194, 198, 199, 204, 206, 211, 211, 216, 219, 220, 232, 237, 252, 255, 259, 263, 268, 273, 277, 280, 281, 289, 324, 330, 340, 344, 349, 354, 356, 359, 367, 369, 371, 374, 378, 380, 383, 384, 385, 385, 395, 397, 398, 402, 407, 408, 409, 411, 419, 422, 592, 598, 599, 603, 731, 732, 750, 765, 822, 832, 836, 838, 849, 855, 863, 869, 874, 876, 885, 886, 894, 898, 904, 907, 908, 913, 917, 921, 923, 935, 959, 967], "q = (1/2, 1/2, 1/2)": [55, 59, 68, 69, 76, 80, 83, 84, 86, 89, 91, 93, 94, 96, 100, 100, 103, 106, 111, 112, 114, 118, 120, 122, 123, 124, 127, 128, 135, 135, 136, 137, 138, 144, 149, 150, 152, 155, 160, 160, 163, 165, 165, 171, 176, 176, 180, 182, 185, 187, 194, 194, 200, 201, 207, 209, 215, 217, 221, 225, 235, 241, 250, 255, 260, 260, 272, 272, 276, 281, 282, 284, 332, 333, 336, 339, 348, 348, 361, 363, 368, 372, 373, 375, 381, 382, 382, 384, 386, 389, 392, 394, 399, 401, 402, 408, 410, 412, 418, 421, 591, 592, 601, 603, 729, 735, 751, 756, 824, 824, 830, 838, 841, 849, 863, 871, 876, 881, 889, 891, 892, 898, 907, 911, 912, 914, 915, 921, 926, 942, 958, 959], "q = (1/2, 1/2, 0)": [61, 63, 72, 73, 77, 79, 82, 83, 86, 88, 90, 93, 93, 94, 98, 99, 102, 102, 108, 109, 112, 116, 120, 121, 124, 124, 128, 129, 131, 136, 137, 142, 142, 144, 144, 149, 150, 152, 154, 163, 165, 168, 170, 173, 173, 177, 181, 185, 186, 192, 196, 196, 197, 201, 206, 208, 211, 214, 225, 228, 234, 241, 253, 256, 259, 259, 262, 268, 277, 280, 284, 290, 331, 332, 337, 341, 343, 354, 358, 361, 368, 369, 374, 376, 379, 380, 383, 385, 388, 389, 395, 396, 397, 399, 401, 406, 412, 413, 417, 421, 590, 593, 600, 603, 730, 740, 746, 756, 822, 828, 828, 838, 843, 852, 859, 873, 873, 878, 886, 889, 895, 900, 909, 910, 911, 913, 917, 918, 940, 943, 946, 963]}, "dispersion_cm-1": {"(ζ, 0, 0)": {"ζ = 0": [0, 0, 0, 46, 49, 51, 61, 62, 67, 71, 72, 76, 84, 87, 90, 93, 95, "…", 926, 928, 937, 948, 965], "ζ = 1/4*": [20, 27, 45, 55, 60, 63, 65, 68, 75, 76, 79, 82, 85, 91, 91, "…", 927, 930, 937, 948, 962], "ζ = 1/2": [35, 41, 51, 58, 64, 66, 70, 76, 77, 82, 87, 87, 92, 93, 97, "…", 927, 930, 942, 949, 959]}, "(0, ζ, 0)": {"ζ = 0": [0, 0, 0, 46, 48, 50, 61, 62, 67, 70, 71, 76, 84, 89, 90, 93, 95, "…", 926, 931, 935, 937, 969], "ζ = 1/4*": [20, 26, 52, 55, 56, 60, 63, 69, 72, 74, 74, 79, 86, 89, 91, "…", 923, 930, 935, 951, 967], "ζ = 1/2": [38, 46, 49, 55, 61, 68, 70, 72, 78, 82, 84, 88, 89, 90, 91, "…", 921, 931, 935, 961, 962]}, "(0, 0, ζ)": {"ζ = 0": [0, 0, 0, 46, 49, 51, 60, 62, 67, 70, 71, 76, 84, 87, 90, 93, 95, "…", 926, 928, 937, 948, 954], "ζ = 1/4*": [15, 16, 36, 42, 44, 48, 58, 65, 69, 70, 74, 76, 81, 82, 90, "…", 925, 931, 936, 949, 953], "ζ = 1/2": [27, 30, 31, 33, 50, 54, 66, 66, 68, 72, 76, 77, 77, 78, 83, "…", 926, 933, 934, 951, 952]}}, "density_of_states": {"bin_width_cm-1": 50, "percent_of_modes": [1, 11, 14, 13, 7, 7, 4, 12, 5, 0, 0, 2, 1, 0, 2, 1, 4, 6, 7, 1]}, "mean_frequency_cm-1": 369, "mean_frequency_by_element_cm-1": {"Sr": 122, "V": 417, "O": 425}, "debye_temperature_of_the_mean_frequency_K": 707, "widest_gap_cm-1": 165, "branch_groups": [{"branches": 72, "range_cm-1": [0, 290], "kinetic_energy_percent": {"O": 50, "Sr": 33, "V": 17}}, {"branches": 28, "range_cm-1": [323, 425], "kinetic_energy_percent": {"O": 88, "V": 12}}, {"branches": 4, "range_cm-1": [590, 604], "kinetic_energy_percent": {"O": 64, "V": 36}}, {"branches": 4, "range_cm-1": [724, 787], "kinetic_energy_percent": {"O": 73, "V": 27}}, {"branches": 24, "range_cm-1": [819, 970], "kinetic_energy_percent": {"O": 75, "V": 24}}], "zero_point_energy_meV_per_atom": 68.6, "vibrational_free_energy_meV_per_atom": {"50 K": 68, "100 K": 66, "200 K": 54, "298 K": 35, "600 K": -61, "1000 K": -241}, "vibrational_entropy_J_per_K_mol_atoms": {"50 K": 2.1, "100 K": 6.8, "200 K": 15.6, "298 K": 22.5, "600 K": 37.2, "1000 K": 49.2}, "isochoric_heat_capacity_J_per_K_mol_atoms": {"50 K": 4.3, "100 K": 9.7, "200 K": 15.6, "298 K": 18.8, "600 K": 22.7, "1000 K": 24.1}, "isochoric_specific_heat_at_298_K_J_per_g_K": 0.53, "mean_on_site_force_constant_N_per_m": {"Sr": 95, "V": 818, "O": 245}, "rms_displacement_along_one_axis_at_298_K_Å": {"Sr": 0.103, "V": 0.087, "O": 0.115}, "rms_displacement_along_one_axis_at_0_K_Å": {"Sr": 0.044, "V": 0.041, "O": 0.064}, "rms_displacement_by_axis_at_298_K_Å": {"Sr": {"a": 0.102, "b": 0.111, "c": 0.096}, "V": {"a": 0.087, "b": 0.087, "c": 0.084}, "O": {"a": 0.116, "b": 0.116, "c": 0.112}}}, "structure": {"cell": {"a": 7.052, "b": 7.1, "c": 12.979, "alpha": 99.2, "beta": 93.59, "gamma": 90.88}, "sites": [["Sr", "2i", 0.0751, 0.3421, 0.3444], ["Sr", "2i", 0.2472, 0.7336, 0.1535], ["Sr", "2i", 0.3291, 0.2859, 0.6389], ["Sr", "2i", 0.3656, 0.8738, 0.8621], ["V", "2i", 0.158, 0.8189, 0.4173], ["V", "2i", 0.165, 0.196, 0.0891], ["V", "2i", 0.2203, 0.3987, 0.8909], ["V", "2i", 0.4453, 0.8023, 0.6133], ["O", "2i", 0.0089, 0.3266, 0.5455], ["O", "2i", 0.0074, 0.8717, 0.8406], ["O", "2i", 0.0495, 0.971, 0.3506], ["O", "2i", 0.0731, 0.2827, 0.9723], ["O", "2i", 0.0742, 0.4341, 0.7887], ["O", "2i", 0.3003, 0.6748, 0.3406], ["O", "2i", 0.3013, 0.3629, 0.1652], ["O", "2i", 0.3026, 0.6586, 0.6706], ["O", "2i", 0.3043, 0.9363, 0.5305], ["O", "2i", 0.309, 0.0093, 0.0533], ["O", "2i", 0.3133, 0.6032, 0.9576], ["O", "2i", 0.3843, 0.3182, 0.4507], ["O", "2i", 0.3912, 0.2526, 0.8405], ["O", "2i", 0.4586, 0.0338, 0.29]], "relaxed_in": "r²SCAN", "starting_structure": "a calculated one from the Materials Project"}, "ground_state": {"method": "r²SCAN", "program": "dft", "energy_above_hull_meV_per_atom": 0, "magnetic_order": "none"}, "notes_on_the_results": {"notes": ["The zone's boundary is listed only where a wave doubles the cell. The softest mode there has 48% of its kinetic energy on Sr, 28% on O and 24% on V."]}, "run_times": {"this_property": ["r²SCAN single point, 595 runs: from 21 s (44 atoms, 32 k-points) to 1.9 min (88 atoms, 16 k-points) on 16 vCPUs (AMD EPYC), summing to 10 h.", "r²SCAN DFPT permittivity and Born charges with their ground state (44 atoms, 18 k-points, further k-points of its own for the field's response): 52 s on 16 vCPUs (AMD EPYC).", "phonopy, phonon spectrum and thermal properties from given force constants (44 atoms): 19 s on 4 vCPUs (AMD EPYC).", "phonopy, phonon density of states from given force constants (44 atoms): 6 s on 4 vCPUs (AMD EPYC).", "phonopy, phonon dispersion from given force constants (44 atoms): 2 s on 4 vCPUs (AMD EPYC).", "Together these used 161 vCPU-hours."]}}